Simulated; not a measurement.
{"formula": "Sc6Sb3TeSe2", "space_group": "C2/m", "property": "Bader charges", "method": {"name": "r²SCAN, with Bader's analysis of the density", "program": "our DFT code", "known_error": "In our tests on over 100 crystals, our DFT code's and VASP's mean charges of an element differed by 0.01 e in the median, and by about 0.3 e at most, in perchlorates, where our DFT code's match a calculation with all the electrons."}, "notes": ["A Bader charge is not an oxidation state: in a salt it's usually smaller, and in an alloy it also counts how the atoms share the space.", "Our own script averages the atoms' charges, and gives any maximum of the density on a bond between two like atoms of a non-metal or metalloid to those atoms.", "Electrons between the atoms, as in an electride, count as an atom's unless the density has a maximum there.", "The values leave out spin–orbit coupling."], "values": {"mean_charges_e": {"Sc": 1.58, "Sb": -1.67, "Te": -1.4, "Se": -1.53}, "mean_basin_volumes_Å3": {"Sc": 12.1, "Sb": 37.3, "Te": 37.2, "Se": 31.6}}, "structure": {"cell": {"a": 7.051, "b": 12.17, "c": 7.047, "beta": 109.5}, "sites": [["Sc", "4i", 0.2299, 0, 0.7389], ["Sc", "8j", 0.2428, 0.1744, 0.2513], ["Sb", "2a", 0, 0, 0], ["Sb", "4g", 0, 0.3402, 0], ["Te", "2d", 0, 0.5, 0.5], ["Se", "4h", 0, 0.1683, 0.5]], "relaxed_in": "r²SCAN", "starting_structure": "a calculated one from the Alexandria database"}, "ground_state": {"method": "r²SCAN", "program": "our DFT code", "energy_above_hull_meV_per_atom": 46, "magnetic_order": "none"}, "run_times": {"this_property": ["Our DFT code, r²SCAN single point with Bader charges (12 atoms, 288 k-points): 22 s on 16 vCPUs (AMD EPYC)."]}}